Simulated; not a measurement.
{"series": "CH2CHCH* → CH2CHC* + H*, on the clean faces of conductors", "what_changes": "the face", "about": "These values are gathered from the members' own records, and the series may have further members that aren't given here. A pair of members is compared in the methods that have both. The methods disagree on it if two put it in opposite orders, each by more than any stated margin, and it's otherwise too close to tell if one is within that margin. Signs are counted likewise. A percentage is null where the mean size is within the margin. Agreement between methods doesn't show that they're right.", "quantities": [{"quantity": "the reaction's energy, in eV", "methods_and_checks": ["Plane-wave PAW DFT. rev-vdW-DF2 made the structures and vibrations, from starts that learned potentials proposed, and r²SCAN+rVV10, optB88-vdW and RPBE are single points on those structures. optB88-vdW is close kin to rev-vdW-DF2, so their agreement shows little, and RPBE has no dispersion, so it binds large fragments too weakly. A star marks what is adsorbed. Each fragment is alone in its cell on a clean face, where a film that grows is crowded and rough. Energies are electronic, with no zero-point energy unless they say so. Against 9 binding energies of H, O and small molecules on Ru, Rh and Ir, derived from measurements, the mean absolute error was 0.33 eV (29% of the mean size) in rev-vdW-DF2, 0.49 (43%) in r²SCAN+rVV10, 0.33 (29%) in optB88-vdW and 0.29 (25%) in RPBE. In rev-vdW-DF2, all of them were too strong. RPBE's error is mostly that of NH₃ and two alkanes, which it binds too weakly or not at all. In rev-vdW-DF2, 7 differences between them of over 0.2 eV (0.61 on average) were 25% off, and 100% had the right sign. So rev-vdW-DF2 missed our pass mark (0.2 eV and 25%, with differences under 50% off and 85% right in sign). Trends between faces are barely tested. No measured case had a halogen, a precursor or a large ligand, or was on Mo or a compound."], "members": [{"member": "CoSi(100)", "rev-vdW-DF2": 0.43, "r²SCAN+rVV10": 0.45, "optB88-vdW": 0.46, "RPBE": 0.59}, {"member": "Ir(111)", "rev-vdW-DF2": -0.2, "r²SCAN+rVV10": -0.25, "optB88-vdW": -0.16, "RPBE": -0.17}, {"member": "Ir(211)", "rev-vdW-DF2": -0.29, "r²SCAN+rVV10": -0.41, "optB88-vdW": -0.14, "RPBE": -0.08}, {"member": "Pt(111)", "rev-vdW-DF2": -0.11, "r²SCAN+rVV10": -0.28, "optB88-vdW": -0.01, "RPBE": -0.03}, {"member": "PtSi(011)", "rev-vdW-DF2": 1.07, "r²SCAN+rVV10": 1.02, "optB88-vdW": 1.13, "RPBE": 1.17}, {"member": "Rh(111)", "rev-vdW-DF2": -0.22, "r²SCAN+rVV10": -0.28, "optB88-vdW": -0.15, "RPBE": -0.17}, {"member": "Ru(0001)", "rev-vdW-DF2": -0.35, "r²SCAN+rVV10": -0.4, "optB88-vdW": -0.33, "RPBE": -0.34}], "agreement": {"margin": 0.05, "all methods but RPBE": {"on_each_member's_sign": {"agree": 6, "disagree": 0, "too_close_to_tell": 1}, "on_each_pair's_order": {"agree": 15, "disagree": 0, "too_close_to_tell": 6}}, "all methods": {"on_each_member's_sign": {"agree": 6, "disagree": 0, "too_close_to_tell": 1}, "on_each_pair's_order": {"agree": 14, "disagree": 2, "too_close_to_tell": 5}}, "r²SCAN+rVV10 against rev-vdW-DF2": {"on_each_member's_sign": {"agree": 7, "disagree": 0}, "on_each_pair's_order": {"agree": 17, "disagree": 0, "too_close_to_tell": 4}, "mean_difference": -0.0686, "mean_absolute_difference_as_percent_of_the_mean_size": 19.5, "mean_absolute_difference_in_changes_between_members_as_percent_of_their_mean_size": 12.4}, "optB88-vdW against rev-vdW-DF2": {"on_each_member's_sign": {"agree": 6, "disagree": 0, "too_close_to_tell": 1}, "on_each_pair's_order": {"agree": 18, "disagree": 0, "too_close_to_tell": 3}, "mean_difference": 0.0671, "mean_absolute_difference_as_percent_of_the_mean_size": 17.6, "mean_absolute_difference_in_changes_between_members_as_percent_of_their_mean_size": 9.6}, "RPBE against rev-vdW-DF2": {"on_each_member's_sign": {"agree": 6, "disagree": 0, "too_close_to_tell": 1}, "on_each_pair's_order": {"agree": 17, "disagree": 2, "too_close_to_tell": 2}, "mean_difference": 0.0914, "mean_absolute_difference_as_percent_of_the_mean_size": 24.0, "mean_absolute_difference_in_changes_between_members_as_percent_of_their_mean_size": 15.7}}}, {"quantity": "the barrier, as the rise from the reactants to the highest of them, the top and the products, in eV", "methods_and_checks": ["Plane-wave PAW DFT. rev-vdW-DF2 made the structures and vibrations, from starts that learned potentials proposed, and r²SCAN+rVV10, optB88-vdW and RPBE are single points on those structures. optB88-vdW is close kin to rev-vdW-DF2, so their agreement shows little, and RPBE has no dispersion, so it binds large fragments too weakly. A star marks what is adsorbed. Each fragment is alone in its cell on a clean face, where a film that grows is crowded and rough. Energies are electronic, with no zero-point energy unless they say so. Against 15 barriers of small molecules on Ru, Rh, Ir and NiAl, derived from measurements (three are those of functionals that match molecular beams, one of them RPBE), the mean absolute error was 0.41 eV (46% of the mean size) in rev-vdW-DF2, 0.50 (55%) in r²SCAN+rVV10, 0.35 (39%) in optB88-vdW and 0.16 (18%) in RPBE. On average rev-vdW-DF2 put the 7 from the gas 0.56 eV (77%) too low, the 5 splittings on the surface 0.29 eV (31%) too low and the 3 recombinations 0.28 eV (22%) too high. In rev-vdW-DF2, 29 differences between them of over 0.2 eV (0.87 on average) were 58% off, and 86% had the right sign. So rev-vdW-DF2 missed our pass mark (0.2 eV and 25%, with differences under 50% off and 85% right in sign). RPBE met it. Trends between faces are barely tested. No measured case had a halogen, a precursor or a large ligand, or was on Mo or a silicide."], "members": [{"member": "CoSi(100)", "rev-vdW-DF2": 0.91, "r²SCAN+rVV10": 0.98, "optB88-vdW": 0.96, "RPBE": 1.1}, {"member": "Ir(111)", "rev-vdW-DF2": 0.31, "r²SCAN+rVV10": 0.27, "optB88-vdW": 0.38, "RPBE": 0.35}, {"member": "Ir(211)", "rev-vdW-DF2": 0.87, "r²SCAN+rVV10": 0.84, "optB88-vdW": 0.98, "RPBE": 0.97}, {"member": "Pt(111)", "rev-vdW-DF2": 0.48, "r²SCAN+rVV10": 0.36, "optB88-vdW": 0.59, "RPBE": 0.57}, {"member": "PtSi(011)", "rev-vdW-DF2": 2.17, "r²SCAN+rVV10": 2.29, "optB88-vdW": 2.27, "RPBE": 2.38}, {"member": "Rh(111)", "rev-vdW-DF2": 0.32, "r²SCAN+rVV10": 0.3, "optB88-vdW": 0.4, "RPBE": 0.38}, {"member": "Ru(0001)", "rev-vdW-DF2": 0.23, "r²SCAN+rVV10": 0.23, "optB88-vdW": 0.25, "RPBE": 0.23}], "agreement": {"margin": 0.05, "all methods but RPBE": {"on_each_member's_sign": {"agree": 7, "disagree": 0}, "on_each_pair's_order": {"agree": 18, "disagree": 0, "too_close_to_tell": 3}}, "all methods": {"on_each_member's_sign": {"agree": 7, "disagree": 0}, "on_each_pair's_order": {"agree": 18, "disagree": 0, "too_close_to_tell": 3}}, "r²SCAN+rVV10 against rev-vdW-DF2": {"on_each_member's_sign": {"agree": 7, "disagree": 0}, "on_each_pair's_order": {"agree": 18, "disagree": 0, "too_close_to_tell": 3}, "mean_difference": -0.00286, "mean_absolute_difference_as_percent_of_the_mean_size": 7.6, "mean_absolute_difference_in_changes_between_members_as_percent_of_their_mean_size": 12.8}, "optB88-vdW against rev-vdW-DF2": {"on_each_member's_sign": {"agree": 7, "disagree": 0}, "on_each_pair's_order": {"agree": 19, "disagree": 0, "too_close_to_tell": 2}, "mean_difference": 0.0771, "mean_absolute_difference_as_percent_of_the_mean_size": 10.2, "mean_absolute_difference_in_changes_between_members_as_percent_of_their_mean_size": 5.5}, "RPBE against rev-vdW-DF2": {"on_each_member's_sign": {"agree": 7, "disagree": 0}, "on_each_pair's_order": {"agree": 19, "disagree": 0, "too_close_to_tell": 2}, "mean_difference": 0.0986, "mean_absolute_difference_as_percent_of_the_mean_size": 13.0, "mean_absolute_difference_in_changes_between_members_as_percent_of_their_mean_size": 12.8}}}]}